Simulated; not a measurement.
{"formula": "CsCoTiSe3", "space_group": "P2_1/m", "property": "refractive index and optical absorption", "method": {"name": "r²SCAN+rVV10 by independent particles, moved to HSE06's gap, without excitons, local fields, phonons or spin–orbit coupling", "program": "dft", "known_error": "We have no test on magnets, and in our tests on 54 other crystals with direct gaps over 1.2 eV, it missed the refractive index measured below the gap by 3% on average."}, "notes": ["In a magnet one shift for all transitions is crude, and those within an ion's own shell, which colour many such crystals, are missing.", "HSE06 can open a false gap in a magnetic chalcogenide, pnictide or intermetallic compound of V, Cr, Fe, Co or Ni that is really a metal, or make a real gap far too wide: in one of our tests three times the measured one.", "The onsets share the error of HSE06's gap. In our tests on 44 magnetic insulators of 3d metals, HSE06 missed the measured gap, mostly an edge of absorption, by 0.7 eV on average, and was usually too wide.", "Coordinates of k are in the reciprocal axes of the conventional cell.", "The remaining notes are on the crystal's structure and ground state.", "A non-collinear magnetic order, of which none was calculated, may be lower.", "r²SCAN's large moments can open a gap in a chalcogenide or pnictide of Fe, Co or Ni that is really a metal, as FeSe is, though a real gap may also be over twice as wide.", "r²SCAN+rVV10 can choose the wrong magnetic order, or give one to a crystal that really has none.", "r²SCAN puts the magnetic metals Cr, Fe and Co too low in energy beside many of their compounds, so this crystal's energy above the hull may be too high."], "caution": "The crystal's structure or ground state is in some doubt; see the notes after the results.", "values": {"refractive_index_at_long_wavelengths": 3.19, "electronic_permittivity": 10.1, "refractive_index_at_589_nm": 3.03, "refractive_index_at_589_nm_by_polarisation": {"at 31° from a": 3.05, "along b": 3.12, "at 58° from c": 2.95}, "birefringence_at_long_wavelengths": 1.004, "birefringence_at_589_nm": 0.171, "abbe_number": null, "onset_of_direct_absorption_at_1_per_μm_eV": 0.98, "onset_above_band_gap_eV": 0.12, "onset_of_direct_absorption_at_10_per_μm_eV": 1.25, "direct_absorption_at_589_nm_per_μm": 27, "efficiency_of_an_ideal_solar_cell_0.5_μm_thick_by_direct_absorption_percent": 25.7}, "structure": {"cell": {"a": 9.114, "b": 3.745, "c": 9.983, "beta": 117.19}, "sites": [["Cs", "2e", 0.013, 0.25, 0.2623], ["Co", "2e", 0.5307, 0.25, 0.6093], ["Ti", "2e", 0.4681, 0.25, 0.1614], ["Se", "2e", 0.3479, 0.25, 0.8663], ["Se", "2e", 0.6593, 0.25, 0.4406], ["Se", "2e", 0.7386, 0.25, 0.8628]], "relaxed_in": "r²SCAN+rVV10", "starting_structure": "a calculated one from the Alexandria database"}, "ground_state": {"method": "r²SCAN+rVV10", "program": "dft", "energy_above_hull_meV_per_atom": 9, "magnetic_order": "antiferromagnetic"}, "notes_on_the_results": {"notes": ["Every transition is moved up by 0.48 eV, which makes the least direct gap 0.98 eV, as in HSE06. The band gap in HSE06 is 0.86 eV, and without phonons nothing is absorbed between the two.", "The transition across r²SCAN+rVV10's least direct gap, at a point near k = (0.01, 0, −0.08), is weak: its Kane energy 2|p|²/m is 0.02 eV, as a mean over polarisations. The first transition at that point whose mean Kane energy is 1 eV or more lies 2.71 eV higher.", "Some polarisation reaches 1 per μm at 0.98 eV, and at 1.62 eV all of them do, a spread of 0.65 eV. The first polarisation lies along c and the last perpendicular to the bc plane, 87° apart.", "Up to 8 eV, the mean ε₂, smoothed by 0.1 eV, has 5 peaks, of which the lowest in energy and the most prominent are 8.1 at 2.0 eV, 6.5 at 4.1 eV, 6.2 at 5.0 eV and 5.3 at 7.0 eV.", "Light of 589 nm lies above the direct gap, so the index there is the real part of a complex one, which we haven't tested and which can change fast with the wavelength. The mean index doesn't rise from 656 nm to 486, where it is 3.30 and 2.65, so it has no Abbe number.", "Sunlight (AM1.5G) offers 52.2 mA/cm² above the band gap of 0.86 eV, of which a film 500 nm thick on a mirror, with no reflection at its front, absorbs 49.0 by direct transitions. With only the radiative loss of a perfect absorber with that gap, a film's efficiency would be 25.7%.", "The remaining notes are on the crystal's structure and ground state.", "Against the structure on which the magnetic orders were first compared, the lowest one's relaxation strains the crystal by up to 1.1% and shifts atoms by up to 0.12 Å."]}, "run_times": {"this_property": ["HSE06 single point with band energies, 2 runs (12 atoms, 36 k-points, bands at 7 k-points, spin-polarised): 74 s to 4.7 min each on 16 vCPUs.", "PBEsol+U single point, 2 runs (12 atoms, 12 k-points, spin-polarised): 7 to 8 s each on 4 vCPUs (AMD EPYC).", "PBEsol+U search for the lowest filling of the orbitals (12 atoms, 12 k-points, spin-polarised, light settings): 40 s on 4 vCPUs (AMD EPYC).", "r²SCAN+rVV10 single point with independent-particle optics (12 atoms, 144 k-points, 72-point k-mesh for the optics, 162 bands, k·p interpolation between the k-points, spin-polarised): 2.9 min on 16 vCPUs (Intel Xeon).", "r²SCAN+rVV10 single point with independent-particle optics (12 atoms, 144 k-points, 1 k-point for the optics, 39 empty bands, spin-polarised): 3.1 min on 16 vCPUs (Intel Xeon).", "Together these used 3.2 vCPU-hours."]}}